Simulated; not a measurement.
{"formula": "C14H6Cl2F4N6", "space_group": "P2_1/c", "property": "band gap", "method": {"name": "HSE06, without phonons or spin–orbit coupling, but for the values that name the coupling", "program": "dft", "known_error": ""}, "notes": ["Coordinates of k are in the reciprocal axes of the conventional cell."], "structure": {"cell": {"a": 7.088, "b": 12.457, "c": 10.626, "beta": 130.68}, "sites": [["C", "4e", 0.0326, 0.2233, 0.3751], ["C", "4e", 0.077, 0.6732, 0.0688], ["C", "4e", 0.2437, 0.0062, 0.8894], ["C", "4e", 0.2519, 0.0963, 0.68], ["C", "4e", 0.3345, 0.688, 0.2018], ["C", "4e", 0.3694, 0.5413, 0.5425], ["C", "4e", 0.3703, 0.0494, 0.8408], ["H", "4e", 0.1344, 0.6905, 0.846], ["H", "4e", 0.2262, 0.2368, 0.4365], ["H", "4e", 0.3711, 0.1066, 0.6494], ["N", "4e", 0.0219, 0.1253, 0.5794], ["N", "4e", 0.154, 0.7391, 0.7768], ["N", "4e", 0.3819, 0.7403, 0.328], ["Cl", "4e", 0.4305, 0.144, 0.2913], ["F", "4e", 0.0041, 0.5058, 0.7143], ["F", "4e", 0.2346, 0.5825, 0.5777]], "relaxed_in": "r²SCAN+rVV10", "starting_structure": "a measured one from the Crystallography Open Database"}, "values": {"band_gap_eV": 2.66, "gap_type": "direct", "valence_top_at": "zone-boundary point k = (0.5, 0, 0)", "conduction_bottom_at": "zone-boundary point k = (0.5, 0, 0)", "least_direct_gap_eV": 2.66, "band_gap_with_spin_orbit_eV": 2.66}, "ground_state": {"method": "r²SCAN+rVV10", "program": "dft", "energy_above_hull_meV_per_atom": 345, "band_gap_eV": 2.03, "magnetic_order": "none"}, "notes_on_the_results": {"notes": ["Spin–orbit coupling doesn't change the gap in r²SCAN on this structure, and so is taken not to change HSE06's.", "The remaining notes are on the crystal's structure and ground state.", "Its volume ends 6% smaller than in the measured structure from which it began. The calculation leaves out thermal and zero-point expansion."]}, "run_times": {"this_property": ["HSE06 single point with band energies (64 atoms, 12 k-points, bands at 7 k-points): 58 s on 32 vCPUs (Intel Xeon).", "r²SCAN single point, 2 runs (64 atoms): 24 s (60 k-points) and 35 s (18 k-points) on 16 vCPUs (Intel Xeon).", "r²SCAN single point with band energies, 2 runs (64 atoms, 18 k-points): 26 s (bands at 47 k-points) and 32 s (bands at 16 k-points) on 16 vCPUs (Intel Xeon).", "r²SCAN+SOC single point with band energies (64 atoms, 18 k-points, with a search for the band edges over many further k-points): 61 s on 16 vCPUs (Intel Xeon).", "Together these used 78 vCPU-minutes.", "Of these, the runs added for a study of the band edges with spin–orbit coupling (methods run: r²SCAN, r²SCAN+SOC) used 47 vCPU-minutes.", "A calculation may also rest on runs that weren't added for it."]}}